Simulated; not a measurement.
{"formula": "Nb2Cr3Fe", "space_group": "R-3m", "property": "magnetic moments under pressure", "method": {"name": "r²SCAN, from cells of slightly less and more volume with the shape and atoms relaxed, at 0 K", "program": "dft", "known_error": "In our tests of r²SCAN on three strongly magnetic metals, the net moment's fall with pressure was within 12% of the measured one in two of them, but three times too small in YFe₂, and in 29 crystals whose d ln m/d ln V was 1 or more, another meta-GGA found no magnetic order in half, and typically differed by a factor of two in the rest."}, "notes": ["The remaining notes are on the crystal's structure and ground state.", "r²SCAN puts the magnetic metals Cr, Fe and Co too low in energy beside many of their compounds, so one that has been made can seem unstable, most of all where that element is among its competing phases.", "r²SCAN can give a metal moments that are too large, or that the real one lacks, and can choose the wrong order."], "caution": "The crystal's structure or ground state is in some doubt; see the notes after the results.", "structure": {"cell": {"a": 4.811, "c": 12.348}, "sites": [["Nb", "6c", 0, 0, 0.3762], ["Cr", "9d", 0.5, 0, 0.5], ["Fe", "3a", 0, 0, 0]], "relaxed_in": "r²SCAN", "starting_structure": "a calculated one from the Alexandria database"}, "values": {"log_moment_slope_with_log_volume": 2.06, "hydrostatic_bulk_modulus_GPa": 215}, "ground_state": {"method": "r²SCAN", "program": "dft", "energy_above_hull_meV_per_atom": 133, "magnetic_order": "antiferromagnetic", "kind_of_order_is_decided_in_this_method": false}, "notes_on_the_results": {"notes": ["With 2% less and more volume (steps of 0.02 in ln V), and the shape and atoms relaxed, in the same magnetic order, the pressure changes by +4.49 and −4.12 GPa, which is a bulk modulus of 215 GPa. Each 1% of volume changes a by 0.34% and c by 0.33%.", "The integral of the spin density's size, which is 0.73 μB per atom, changes by −4.06% when squeezed and by +4.17% when stretched, so d ln m/d ln V is 2.06.", "The remaining notes are on the crystal's structure and ground state.", "The magnetic order is undecided, since the lowest states are too close to rank with confidence.", "In its magnetic order, a distortion strains the crystal by up to 1.1%, which is averaged out in the structure that is given."]}, "run_times": {"this_property": ["r²SCAN relaxation in a fixed cell, 7 runs (12 atoms, 540 k-points, spin-polarised): from 37 s (2 steps) to 1.8 min (3 steps) on 16 vCPUs, summing to 7.8 min."]}}